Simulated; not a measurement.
{"formula": "K4LaNp3O12", "space_group": "Im-3m", "property": "effective masses", "method": {"name": "r²SCAN without spin–orbit coupling or phonons, as the bare bands' conductivity masses, averaged over each edge's carriers at 300 K", "program": "The DFT code and BoltzTraP2 26.3.1"}, "notes": ["The distance to the next band is the least at one k-point, among the states within 0.1 eV of the edge.", "The masses are averaged over magnetic domains.", "A density-of-states mass is that of one band with both spins which would hold as many carriers.", "The moments are held in their order, which a real crystal may have lost at 300 K. Another order, even of nearly the same energy, can halve or double a heavy mass.", "The calculated cell is nearly 4 copies of a smaller one. That folds the bands, so the next band can be the same one, brought from another wavevector.", "In reality an actinide's 5f bands are much changed by spin–orbit coupling and by correlation, which are left out, so the figures for any edge that is made of them are only a rough guide.", "The remaining notes are on the crystal's structure and ground state.", "A partly filled 5f shell has several states in r²SCAN, and a calculation can end in one that is up to 0.1 eV per atom above the lowest, with another gap and another ranking of the magnetic orders.", "The ground state's moments on neptunium are the spins alone, without the orbital moments that spin–orbit coupling brings. The real moments on neptunium, and their order, may be quite different, or they may vanish.", "r²SCAN puts the filled 5f levels of neptunium too high and the empty ones too low, so the real gap may be much wider than r²SCAN's, as it was by 1.5 to 2 eV in our tests of three dioxides.", "The ground state's two gaps alone don't show whether spin–orbit coupling has inverted the bands.", "With spin–orbit coupling a gap in r²SCAN is usually too narrow, unless the bands are inverted, so it needn't be nearer the real one than the gap without.", "r²SCAN can choose the wrong magnetic order, or give one to a crystal that really has none."], "caution": "Some of these results are doubtful; see the notes after them.", "values": {"electron_mass_mₑ": 2.7, "electron_density_of_states_mass_mₑ": 1.7, "effective_density_of_conduction_states_at_300_K_per_cm3": 5.7e+19, "distance_to_the_next_conduction_band_of_its_spin_eV": 0.01, "distance_to_the_conduction_bottom_of_the_other_spin_eV": 0.23, "hole_mass_mₑ": 10, "hole_density_of_states_mass_mₑ": 7.0, "effective_density_of_valence_states_at_300_K_per_cm3": 4.7e+20, "distance_to_the_next_valence_band_of_its_spin_eV": 0.42, "distance_to_the_valence_top_of_the_other_spin_eV": 1.31}, "structure": {"cell": {"a": 8.655}, "sites": [["K", "8c", 0.25, 0.25, 0.25], ["La", "2a", 0, 0, 0], ["Np", "6b", 0, 0.5, 0.5], ["O", "12d", 0.25, 0, 0.5], ["O", "12e", 0.2724, 0, 0]], "relaxed_in": "r²SCAN", "starting_structure": "a calculated one from the Alexandria database"}, "ground_state": {"method": "r²SCAN", "program": "dft", "energy_above_hull_meV_per_atom": 24, "magnetic_order": "ferrimagnetic", "kind_of_order_is_decided_in_this_method": false}, "notes_on_the_results": {"notes": ["Spin–orbit coupling, which is left out, takes much of r²SCAN's gap, so the real masses may be far from these, and even several times lighter.", "The gap of these bands, 0.42 eV, is well under HSE06's, 2.73, so their edges may be other states than the real ones, or have other shapes.", "The remaining notes are on the crystal's structure and ground state.", "The magnetic order is undecided, since the lowest states are too close to rank with confidence.", "The gap depends on the order: in r²SCAN and on the same k-points, another state, with opposed spins and no net moment, has a gap that is 0.15 eV wider.", "A distortion to a lower symmetry shifts atoms by up to 0.08 Å, which is averaged out in the structure that is given."], "on_the_method": {"known_error": "We have no test on magnets or on bands as narrow as its holes', whose masses depend strongly on the functional, and whose real carriers often hop as small polarons."}}, "run_times": {"this_property": ["r²SCAN single point with band energies, 4 runs (20 atoms, 108 k-points, spin-polarised): from 40 s (bands at 55 k-points) to 2.2 min (bands at 320 k-points) on 16 vCPUs (AMD EPYC), summing to 6.2 min.", "BoltzTraP2, band interpolation and Boltzmann transport (20 atoms, 9 bands, 307 irreducible k-points): 4 s on 4 vCPUs (AMD EPYC).", "Together these used 99 vCPU-minutes."]}}